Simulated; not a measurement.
{"formula": "Y2MgF8", "space_group": "C2/m", "property": "elastic stiffness", "method": {"name": "r²SCAN, from the stresses under strains of about 1% with the atoms relaxed, at 0 K", "program": "dft", "known_error": "In our tests of r²SCAN on semiconductors and insulators without moments, the bulk modulus was typically 6% from the measured one (167 crystals), and the shear modulus 4%, mostly too high (57)."}, "notes": ["The constants are the independent ones, in Voigt's notation, with x along a and y in the plane of a and b.", "The first three moduli are a polycrystal's, as Hill's means of Reuss's and Voigt's bounds, and they give the sound speeds and the Debye temperature. The hydrostatic bulk modulus is a single crystal's, in the limit of zero pressure. The minimum conductivity is Cahill's estimate of what vibrations alone would carry in the same solid fully disordered, at high temperature, and isn't the crystal's.", "An elastically stable crystal can still have unstable vibrations.", "The remaining notes are on the crystal's structure and ground state.", "The gap of a halide in r²SCAN is typically 25 to 35% too narrow, by our tests."], "caution": "Some of these results are doubtful; see the notes after them.", "values": {"bulk_modulus_GPa": 96.0, "shear_modulus_GPa": 42.3, "young_modulus_GPa": 111, "poisson_ratio": 0.31, "elastically_stable": true, "elastic_constants_GPa": {"C11": 206, "C12": 25.5, "C13": 83.0, "C22": 223, "C23": 55.1, "C33": 122, "C44": 34.9, "C55": 75.9, "C66": 25.4, "C15": -24.8, "C25": 24.7, "C35": 7.2, "C46": 16.9}, "density_g_per_cm3": 4.14, "hydrostatic_bulk_modulus_GPa": 94.4, "bulk_modulus_bounds_GPa": [94.4, 97.6], "shear_modulus_bounds_GPa": [31.6, 53.1], "universal_anisotropy_index": 3.4, "bulk_over_shear_modulus": 2.27, "young_moduli_along_x_y_z_GPa": [138, 192, 77.3], "linear_compressibilities_along_x_y_z_per_TPa": [2.21, 2.97, 5.41], "longitudinal_sound_speed_km_per_s": 6.07, "transverse_sound_speed_km_per_s": 3.2, "mean_sound_speed_km_per_s": 3.57, "debye_temperature_K": 454, "minimum_lattice_thermal_conductivity_W_per_m_K": 1.3}, "structure": {"cell": {"a": 9.401, "b": 7.015, "c": 4.549, "beta": 108.85}, "sites": [["Y", "4i", 0.3238, 0, 0.6205], ["Mg", "2a", 0, 0, 0], ["F", "4i", 0.1328, 0, 0.7631], ["F", "4i", 0.4191, 0, 0.2003], ["F", "8j", 0.1432, 0.1909, 0.2663]], "relaxed_in": "r²SCAN", "starting_structure": "a calculated one from the Alexandria database"}, "ground_state": {"method": "r²SCAN", "program": "dft", "energy_above_hull_meV_per_atom": 41, "magnetic_order": "none"}, "notes_on_the_results": {"notes": ["The crystal is so anisotropic that its polycrystal's shear modulus, and what follows from that, is only a rough guide.", "The remaining notes are on the crystal's structure and ground state.", "Learned potentials relaxed some other structures of this formula and put them higher, and DFT didn't calculate them, so one may still be lower."]}, "run_times": {"this_property": ["r²SCAN relaxation in a fixed cell for the elastic constants, 9 runs (11 atoms, 147 k-points): from 8 s (2 steps) to 15 s (4 steps) on 16 vCPUs (AMD EPYC), summing to 1.7 min."]}}